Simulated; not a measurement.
{"series": "Permittivity and gap: rock-salt MO with 4 Ca for M in 16 formula units, with its cations in a quasi-random order, stress-free", "what_changes": "M", "about": "These values are gathered from the members' own records, and the series may have further members that aren't given here. A pair of members is compared in the methods that have both. The methods disagree on it if two put it in opposite orders, each by more than any stated margin, and it's otherwise too close to tell if one is within that margin. Signs are counted likewise. A percentage is null where the mean size is within the margin. Agreement between methods doesn't show that they're right.", "quantities": [{"quantity": "1000 over the mean static permittivity", "methods_and_checks": [{"for": ["Ba"], "about": "DFT in VASP at 0 K, in small ordered cells, from structures that the learned potential PET-MAD proposed. Each functional has its own relaxations. Of the checks against measurements that bear on such cells, r²SCAN+rVV10 passed 2 and missed 1, as the members' records say. It missed the check of changes with doping and alloying. A doped cell is one arrangement in one shape of cell, either of which can decide the sign of a change."}, {"for": ["Mg"], "about": "DFT in VASP at 0 K, in small ordered cells, from structures that the learned potential PET-MAD proposed. Each functional has its own relaxations. Of the checks against measurements that bear on such cells, r²SCAN+rVV10 passed 2 and missed 1, as the members' records say. It missed the check of changes with doping and alloying. A doped cell is one arrangement in one shape of cell, either of which can decide the sign of a change. Measured films of about Mg₁₃Be₃O₁₆ have a permittivity of 18 (Lee and others), nearly twice MgO's, which this method misses: r²SCAN+rVV10 gives about 9.6, against MgO's 9.5."}], "members": [{"member": "Ba", "note": "By formal charges, its ions' shifts give a polarisation in µC/cm² of 9 in r²SCAN+rVV10, 16.8 in PBEsol and 17.4 in the LDA. Its own record lists a doubt.", "r²SCAN+rVV10": 21.3, "PBEsol": 24.9, "LDA": 28.2}, {"member": "Mg", "note": "As the cell repeats, its added Ca atoms form endless rows of sites under 4 Å apart.", "r²SCAN+rVV10": 69.8, "PBEsol": 67.2, "LDA": 72.6}], "agreement": {"margin": 0.6, "all methods": {"on_each_member's_sign": {"agree": 2, "disagree": 0}, "on_each_pair's_order": {"agree": 1, "disagree": 0}}, "PBEsol against r²SCAN+rVV10": {"on_each_member's_sign": {"agree": 2, "disagree": 0}, "on_each_pair's_order": {"agree": 1, "disagree": 0}, "mean_difference": 0.5, "mean_absolute_difference_as_percent_of_the_mean_size": 6.8, "mean_absolute_difference_in_changes_between_members_as_percent_of_their_mean_size": 12.8}, "LDA against r²SCAN+rVV10": {"on_each_member's_sign": {"agree": 2, "disagree": 0}, "on_each_pair's_order": {"agree": 1, "disagree": 0}, "mean_difference": 4.85, "mean_absolute_difference_as_percent_of_the_mean_size": 10.6, "mean_absolute_difference_in_changes_between_members_as_percent_of_their_mean_size": 8.5}}}, {"quantity": "the permittivity between fields of ±1 MV/cm along the most polarisable axis", "methods_and_checks": ["DFT in VASP at 0 K, in small ordered cells, from structures that the learned potential PET-MAD proposed. Each functional has its own relaxations. For such cells it has no check against measurements. A doped cell is one arrangement in one shape of cell, either of which can decide the sign of a change."], "members": [{"member": "Ba", "note": "Its own record lists a doubt.", "r²SCAN+rVV10": 56.6, "PBEsol": 52.8, "LDA": 47.3}, {"member": "Mg", "note": "As the cell repeats, its added Ca atoms form endless rows of sites under 4 Å apart.", "r²SCAN+rVV10": 15.6, "PBEsol": 16.3, "LDA": 14.9}], "agreement": {"margin": 1.4, "all methods": {"on_each_member's_sign": {"agree": 2, "disagree": 0}, "on_each_pair's_order": {"agree": 1, "disagree": 0}}, "PBEsol against r²SCAN+rVV10": {"on_each_member's_sign": {"agree": 2, "disagree": 0}, "on_each_pair's_order": {"agree": 1, "disagree": 0}, "mean_difference": -1.55, "mean_absolute_difference_as_percent_of_the_mean_size": 6.2, "mean_absolute_difference_in_changes_between_members_as_percent_of_their_mean_size": 11.0}, "LDA against r²SCAN+rVV10": {"on_each_member's_sign": {"agree": 2, "disagree": 0}, "on_each_pair's_order": {"agree": 1, "disagree": 0}, "mean_difference": -5.0, "mean_absolute_difference_as_percent_of_the_mean_size": 13.9, "mean_absolute_difference_in_changes_between_members_as_percent_of_their_mean_size": 21.0}}}, {"quantity": "the gap, in eV", "methods_and_checks": ["DFT in VASP at 0 K, in small ordered cells, from structures that the learned potential PET-MAD proposed. Each functional has its own relaxations, but for the hybrids and any G₀W₀, which are on the r²SCAN+rVV10 structures. Of the checks against measurements that bear on such cells, HSE06 passed 1 and missed none, as the members' records say. A doped cell is one arrangement in one shape of cell, either of which can decide the sign of a change."], "members": [{"member": "Ba", "note": "Its own record lists a doubt.", "r²SCAN+rVV10": 2.51, "PBEsol": 2.21, "LDA": 2.1, "HSE06": 3.56, "dielectric-dependent hybrid": 4.15}, {"member": "Mg", "note": "As the cell repeats, its added Ca atoms form endless rows of sites under 4 Å apart.", "r²SCAN+rVV10": 5.11, "PBEsol": 4.16, "LDA": 4.47, "HSE06": 6.02, "dielectric-dependent hybrid": 7.16}], "agreement": {"margin": 0.02, "all methods": {"on_each_member's_sign": {"agree": 2, "disagree": 0}, "on_each_pair's_order": {"agree": 1, "disagree": 0}}, "PBEsol against r²SCAN+rVV10": {"on_each_member's_sign": {"agree": 2, "disagree": 0}, "on_each_pair's_order": {"agree": 1, "disagree": 0}, "mean_difference": -0.625, "mean_absolute_difference_as_percent_of_the_mean_size": 16.4, "mean_absolute_difference_in_changes_between_members_as_percent_of_their_mean_size": 25.0}, "LDA against r²SCAN+rVV10": {"on_each_member's_sign": {"agree": 2, "disagree": 0}, "on_each_pair's_order": {"agree": 1, "disagree": 0}, "mean_difference": -0.525, "mean_absolute_difference_as_percent_of_the_mean_size": 13.8, "mean_absolute_difference_in_changes_between_members_as_percent_of_their_mean_size": 8.8}, "HSE06 against r²SCAN+rVV10": {"on_each_member's_sign": {"agree": 2, "disagree": 0}, "on_each_pair's_order": {"agree": 1, "disagree": 0}, "mean_difference": 0.98, "mean_absolute_difference_as_percent_of_the_mean_size": 25.7, "mean_absolute_difference_in_changes_between_members_as_percent_of_their_mean_size": 5.4}, "dielectric-dependent hybrid against r²SCAN+rVV10": {"on_each_member's_sign": {"agree": 2, "disagree": 0}, "on_each_pair's_order": {"agree": 1, "disagree": 0}, "mean_difference": 1.85, "mean_absolute_difference_as_percent_of_the_mean_size": 48.4, "mean_absolute_difference_in_changes_between_members_as_percent_of_their_mean_size": 15.8}}}]}